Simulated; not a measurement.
{"what": "Modifying a surface, as before an etch: S replaced by O, on a monolayer of MoS₂", "coverage": "12 exchanges in the cell, which is 8.6 per nm², or 3/4 for each (1×1) cell of the unreconstructed face", "series": "The coverage changes, through 1, 4, 8, 12 and 16 in the cell.", "method": "Plane-wave PAW DFT in our DFT code, with a smooth cutoff centred on 570 eV, a Γ-centred 3×3 mesh, a dipole correction, and Gaussian smearing of 0.02 eV, extrapolated to zero. Slabs and gases were relaxed in r²SCAN+rVV10. RPBE, rev-vdW-DF2 and HSE06 are single points on the r²SCAN+rVV10 structures and lattice, and of those only rev-vdW-DF2 has dispersion. The cell keeps the untreated lattice, so a modified layer can be strained. Energies have no zero-point, thermal or spin–orbit terms, and none is a barrier. Each slab's energy had a search for lower electronic states, spin-polarised ones included (a lighter one in HSE06). Each gas is the lowest of a few shapes, in each functional's own lowest spin, which needn't be the measured ground state.", "starting_surface": "Mo₁₆S₃₂, over 139.5 Å². The sheet has the bulk crystal's lattice, and its lowest plane of atoms is held.", "search": "Basin hopping with short anneals, on the learned potentials PET-MAD-XS and PET-MAD-S (1.6), which have no spin, tried 34,558 structures, with the added atoms on the surface, in its bonds and beneath it. From the lowest, 200 more were tried on another learned potential. The lowest structures on like materials and at a lower coverage (repeated at other sites) were also tried here, first on a learned potential. The surface's own atoms could move, but none was added or lost beyond the exchange, which fixes only the net composition. A structure didn't count if a molecule had come off, if two like added atoms had bonded, if one lay among the held atoms, or if it stood over 6 Å above the starting top. DFT calculated 20 of them and relaxed 20, with PET-MAD-S choosing the optimiser's steps. The lowest in this cell needn't be the real surface's form, nor one that it can reach.", "known_errors": "This surface's values haven't been checked against measurements. On elemental metals, r²SCAN+rVV10 overbound 14 measured adatoms by a mean 12% of their bonds (0.41 eV), and RPBE erred by 5%. Against nine measured enthalpies of reactions among main-group gases, the bare electronic energies were off by a mean 2% (0.16 eV) in r²SCAN+rVV10, 8% in RPBE, 5% in rev-vdW-DF2 and 2% in HSE06. Against four of tungsten's fluorides, which also lack spin–orbit coupling, r²SCAN+rVV10 overbound by a mean 7% (0.9 eV). Removal energies haven't been checked against measurements, and aren't etch rates. They can jump by several eV between coverages, with how well the hole heals. Of about 1,600 whose remaining atoms another calculation also reached, a fifth were over 10% lower with the rest in its lowest known form. RPBE's removal energies can be far below the others'. In one test each on Si, TiN and HfO₂, relaxing the slabs in RPBE at its own volume raised them by 1, 5 and 19% (up to 0.65 eV), which closed under a fifth of that difference. A second search, twice as hard and from another seed, ended over 0.05 eV a cell above or below the first in 3 of 78 plain overlayers, and in 33 of 76 rebuilt layers. Those 33 differed by a median 3% of the mean reaction energy (0.04 eV), and four by over 10%. On the same structures and one k-point, VASP differed from our DFT code by a mean 0.7% in both 173 reaction energies (0.01 eV) and 100 removal energies (0.03 eV).", "lowest_structure_in_r²SCAN+rVV10": "The added atoms lie on the surface, and break none of its back bonds.", "reaction_energies_eV (negative is downhill)": [{"reaction": "S(surface) + H₂O(g) → O(surface) + H₂S(g)", "mean_from_the_starting_surface": {"r²SCAN+rVV10": 1.34, "RPBE": 1.1, "rev-vdW-DF2": 1.3, "HSE06": 1.6}, "methods_on_its_sign": "they agree", "mean_from_8_to_12_in_the_cell": {"r²SCAN+rVV10": 1.52, "RPBE": 1.26, "rev-vdW-DF2": 1.45, "HSE06": 1.77}}, {"reaction": "S(surface) + 1/2 O₂(g) → O(surface) + 1/2 S₂(g)", "mean_from_the_starting_surface": {"r²SCAN+rVV10": -0.33, "RPBE": -0.49, "rev-vdW-DF2": -0.36, "HSE06": -0.07}, "methods_on_its_sign": "they agree"}], "taking_off_an_atom": {"about": "The energy to take one atom of the surface into the gas, alone or with ligands from within 5 Å. PET-MAD-S ranked up to 12 unlike atoms that have enough within that reach, mostly with only their own and the nearest others, and DFT relaxed what the easiest of those left behind. That had no further search, so each value is an upper bound on its reaction's energy in this cell. A lone atom was taken from a modified site. Bonds and moves are net changes, since a like atom can drop into the hole. Only these products were tried.", "from_this_surface": [{"leaves_as": "MoO₃(g)", "its_unpaired_electrons_in_r²SCAN+rVV10": 0, "energy_eV": {"r²SCAN+rVV10": 10.88, "RPBE": 8.53, "rev-vdW-DF2": 10.5, "HSE06": 9.57}, "methods_on_the_sign": "they agree", "bonds_cut": {"Mo–S": 3, "Mo–O": 6}, "its_ligands": "It had 3 of its 3 ligands already.", "atoms_tried": 10, "largest_move_of_the_rest_Å": 0.15, "doubts": ["Some of these results are doubtful; see the notes after them."], "notes_on_the_results": {"doubts": ["In r²SCAN+rVV10 the program warned of: unconfirmed state.", "In RPBE the program warned of: unconfirmed state.", "In rev-vdW-DF2 the program warned of: uncompensated moments, unconfirmed state."]}}, {"leaves_as": "SO₂(g)", "its_unpaired_electrons_in_r²SCAN+rVV10": 0, "energy_eV": {"r²SCAN+rVV10": 9.02, "RPBE": 7.17, "rev-vdW-DF2": 8.6, "HSE06": 8.17}, "methods_on_the_sign": "they agree", "bonds_cut": {"Mo–O": 6, "Mo–S": 3}, "its_ligands": "It had none of its 2 ligands, and took 2 from other atoms.", "atoms_tried": 2, "largest_move_of_the_rest_Å": 0.12}], "from_the_starting_surface": [{"leaves_as": "S(g)", "its_unpaired_electrons_in_r²SCAN+rVV10": 2, "energy_eV": {"r²SCAN+rVV10": 6.11, "RPBE": 5.17, "rev-vdW-DF2": 6.06, "HSE06": 5.93}, "methods_on_the_sign": "they agree", "bonds_cut": {"Mo–S": 3}, "atoms_tried": 1, "largest_move_of_the_rest_Å": 0.07}]}, "the_modified_layer": {"about": "All in r²SCAN+rVV10, as means over each group. For the surface's own atoms, two numbers are the values before and after the modification. Bonds are judged by distance. A back bond joins two of the starting surface's atoms, other than H and terminal groups, and counts as broken once it's 25% longer or another atom has gone into it. ICOHP (more negative for a stronger covalent bond, and not a bond energy) and the bond order ICOBI come from our DFT code's own, still provisional projection, and compare only between bonds of the same elements. Bader's charges are left out where their basins are in doubt. Löwdin's depend on the projection, and show only trends.", "added_atoms": [{"atoms": "12 O, bonded to 3 Mo", "height_over_those_Å": 1.09, "Bader_charge_e": -1.05, "Löwdin_charge_e": -0.64, "O–Mo": {"length_Å": 2.117, "range_Å": [2.06, 2.15], "ICOHP_eV": -3.51, "ICOBI": 0.54}}], "lowest_and_highest_added_atom_over_the_starting_top_Å": [-0.46, -0.45], "mean_distance_to_the_nearest_like_added_atom_Å": {"O": 3.09}, "the_surface's_atoms": [{"atoms": "1 Mo, bonded to 1 O of the added atoms", "rise_Å": 0.03, "Bader_charge_e": [1.33, 1.43], "change_of_Löwdin_charge_e": 0.17, "back_bonds_an_atom": {"before": 6.0, "kept": 5.0, "lost_in_the_exchange": 1.0}, "kept_back_bonds": {"to": "S", "length_Å": [2.403, 2.435], "ICOHP_eV": [-3.46, -3.35], "ICOBI": [0.652, 0.657]}}, {"atoms": "10 Mo, bonded to 2 O of the added atoms", "rise_Å": 0.02, "Bader_charge_e": [1.33, 1.56], "change_of_Löwdin_charge_e": 0.31, "back_bonds_an_atom": {"before": 6.0, "kept": 4.0, "lost_in_the_exchange": 2.0}, "kept_back_bonds": {"to": "S", "length_Å": [2.403, 2.423], "ICOHP_eV": [-3.46, -3.42], "ICOBI": [0.652, 0.676]}}, {"atoms": "5 Mo, bonded to 3 O of the added atoms", "rise_Å": 0.01, "Bader_charge_e": [1.33, 1.71], "change_of_Löwdin_charge_e": 0.46, "back_bonds_an_atom": {"before": 6.0, "kept": 3.0, "lost_in_the_exchange": 3.0}, "kept_back_bonds": {"to": "S", "length_Å": [2.403, 2.408], "ICOHP_eV": [-3.46, -3.51], "ICOBI": [0.652, 0.703]}}], "broken_back_bonds_in_the_cell": 0}, "levels_eV": {"about": "The edges are the highest filled and lowest empty levels on the mesh, from the vacuum over the top face.", "edges": {"r²SCAN+rVV10": {"before": {"whole_slab": [-6.16, -4.4]}, "after": {"whole_slab": [-6.22, -5.72]}}, "HSE06": {"before": {"whole_slab": [-6.38, -4.23]}, "after": {"whole_slab": [-6.59, -5.71]}}}, "rise_of_the_vacuum_level_over_the_held_atoms'_potential": {"r²SCAN+rVV10": 1.04, "RPBE": 0.98, "rev-vdW-DF2": 1.01, "HSE06": 1.17}}, "other_structures": {"others_that_r²SCAN+rVV10_relaxed_to_within_0.01_to_0.2_eV_a_cell": 10}, "structure": {"about": "Relaxed in r²SCAN+rVV10, in Cartesian Å, and without its 0 deepest atoms.", "cell": [[12.693, 0.0, 0.0], [-6.346, 10.992, 0.0], [0.0, 0.0, 23.0]], "added": ["O 11.18 0.96 4.67", "O 9.57 3.67 4.67", "O 6.37 9.21 4.67", "O 6.34 3.67 4.67", "O 4.76 6.41 4.67", "O -1.54 6.42 4.67", "O 1.53 6.41 4.67", "O -0.05 3.67 4.66", "O -3.14 9.20 4.66", "O 4.73 0.87 4.66", "O -0.06 9.13 4.66", "O 1.57 0.87 4.66"], "others": ["S 7.94 6.42 5.15", "S 7.91 0.96 5.14", "S 3.20 9.12 5.14", "S 3.16 3.66 5.14", "Mo 1.54 10.05 3.59", "Mo 9.58 1.87 3.58", "Mo 7.94 4.53 3.58", "Mo 6.31 7.36 3.58", "Mo 4.83 10.11 3.58", "Mo 4.81 4.61 3.58", "Mo -3.12 7.36 3.58", "Mo 3.17 7.27 3.58", "Mo 6.29 1.86 3.58", "Mo 1.52 4.61 3.58", "Mo 3.16 1.77 3.57", "Mo -0.01 7.32 3.57", "Mo -1.60 10.07 3.57", "Mo -1.58 4.58 3.57", "Mo -4.76 10.08 3.57", "Mo 0.00 1.83 3.57", "S 7.93 6.41 2.01", "S 7.93 0.92 2.01", "S 6.35 3.67 2.01", "S 4.76 6.41 2.01", "S 9.52 3.67 2.01", "S -1.59 6.41 2.01", "S 0.00 9.16 2.01", "S 3.17 9.16 2.01", "S 1.59 6.41 2.01", "S -3.17 9.16 2.01", "S 6.35 9.16 2.01", "S 3.17 3.67 2.01", "S 4.76 0.92 2.01", "S 11.10 0.92 2.01", "S 0.00 3.67 2.01", "S 1.59 0.92 2.00"]}, "run_times": ["r²SCAN+rVV10 relaxation of the starting surface in our DFT code, with other functionals' single points (48 atoms): 445 s on 16 vCPUs (AMD EPYC).", "r²SCAN+rVV10 relaxations of a gas in our DFT code, with other functionals' single points, 7 runs (1 to 4 atoms): 140 to 800 s each on 8 vCPUs (AMD EPYC).", "r²SCAN+rVV10 relaxations with the treatment undone, in our DFT code (48 atoms): 88 s on 16 vCPUs (AMD EPYC 9755).", "r²SCAN+rVV10 relaxations of the surfaces that products leave behind, in our DFT code, with other functionals' single points, 2 runs (44 to 47 atoms): 593 to 7,813 s each on 16 vCPUs (AMD EPYC).", "HSE06 single points in our DFT code, from r²SCAN+rVV10's states (47 atoms): 60 s on one H100.", "basin hopping on the learned potentials PET-MAD-XS and PET-MAD-S (1.6), 2 runs (48 atoms): 1,213 to 1,905 s each on 16 vCPUs (AMD EPYC).", "random changes to structures, with no calculation: 5 s on 4 vCPUs (AMD EPYC).", "relaxations with a learned potential, and not DFT, 4 runs (48 atoms): 1 to 12 s each on one shared H100.", "r²SCAN+rVV10 relaxations of a coverage's candidates in our DFT code, with other functionals' single points (48 atoms): 3,660 s on 16 vCPUs (AMD EPYC).", "HSE06 single points in our DFT code, from r²SCAN+rVV10's states (45 atoms): 123 s on one H200."]}